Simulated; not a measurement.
{"material": "amorphous Al₅₄Ta₄₆ oxide", "family": "amorphous high-κ oxides", "design": {"base": "Al", "second": "Ta", "second_percent": 46, "third": null, "third_percent": 0, "fourth": null, "fourth_percent": 0, "nitrogen": 0}, "nominal_atomic_percent": {"Al": 18.24, "O": 66.22, "Ta": 15.54}, "method": "One cell of this glass, which learned potentials quenched from the melt and DFT then relaxed. One cell's values scatter about the glass's. Springs kept the hot anions from pairing. So fast a quench leaves more disorder than a real glass has, and the composition may really crystallise or unmix. VASP then calculated the cells in r²SCAN+rVV10 at one k-point, without spin. A cell counts as relaxed if no force is over 0.15 eV/Å. A learned potential proposes how the ions follow a strain or a field, and directions in which it slides are pinned. That can leave one cell's modulus a fifth too high. The moduli are Voigt's averages, an upper bound. Neighbours are counted within 1.32 times the cation's usual distance to its three nearest anions, and their means are over the cations. The mean bond length averages each kind of bond's median. The formation energy is from the elements' crystals and molecules, whose runs had their own cutoff and k-meshes, with no correction. The electrons' responses are plain r²SCAN's. The spectrum is of independent electrons on a finer mesh, with the empty bands raised by HSE06's shift. Tauc's line is fitted where α is 30,000 to 200,000 per cm, and no gap is given where it ends well below the cells' lowest transitions. The index is at 633 nm, from ε∞ in a finite field, with that spectrum's dispersion.", "check_against_measurements": {"summary": "Against measurements on dense films and bulk glasses of oxides and oxynitrides, this method's mean error, and its root-mean-square error in a change, were: density 1% low and 5% (45 cases); Young's modulus 18% low and 21% (29 cases); index 1% high and 3% (34 cases); dielectric constant κ 3% low and 37% (76 cases); Tauc gap 13% low and 23% (31 cases, and 1 with no value). Over amorphous materials of all sorts, they were 1% high and 2% for 50 bond lengths, and 1% high and 13% for 53 coordination numbers. No formation energy or thermal conductivity was compared.", "properties": {"density": {"bar": "met", "least_change_taken_as_resolved": "12%"}, "Young's modulus": {"bar": "missed, with an error in a change of 21% (23% among films), against a bar of 11% and 64% for predicting no change", "least_change_taken_as_resolved": "26%"}, "refractive index": {"bar": "missed, with an error in a change of 4.1% among films, against a bar of 3.5% and 19% for predicting no change", "least_change_taken_as_resolved": "7%"}, "dielectric constant κ": {"bar": "missed, with an error in a change of 37% (45% among films), against a bar of 15% and 90% for predicting no change", "least_change_taken_as_resolved": "57%"}, "Tauc gap": {"bar": "missed, with an error in a change of 23%, against a bar of 9% and 39% for predicting no change", "least_change_taken_as_resolved": "26%"}, "mean bond length": {"bar": "missed, with an error in a change of 2.7% among films, against a bar of 2% and 22% for predicting no change", "least_change_taken_as_resolved": "4%"}, "mean coordination number": {"bar": "missed, with an error in a change of 13% (15% among films), against a bar of 10% and 69% for predicting no change", "least_change_taken_as_resolved": "17%"}}}, "atoms_in_the_cell": {"Al": 18, "O": 67, "Ta": 16}, "density_g_per_cm3": 5.923, "youngs_modulus_gpa": 119.635, "mean_coordination": 5.176, "mean_bond_length_angstrom": 1.894, "formation_energy_ev_per_atom": -3.09, "bulk_modulus_gpa": 93.568, "shear_modulus_gpa": 46.482, "failures": [], "structure_from_the_learned_potential": {"cubic_cell_side_angstrom": 10.811, "positions_angstrom": {"Al": [[7.297, 5.105, 7.872], [5.251, 6.479, 8.171], [8.874, 10.473, 5.963], [9.699, 5.567, 1.109], [8.666, 8.481, 10.794], [1.053, 3.203, 0.365], [6.555, 5.878, 0.2], [7.034, 8.602, 7.919], [0.922, 9.693, 2.922], [8.361, 9.429, 3.137], [9.909, 9.51, 8.584], [0.673, 8.202, 10.743], [3.708, 4.063, 1.776], [7.592, 7.345, 5.594], [3.456, 8.617, 8.465], [3.092, 9.468, 0.828], [9.974, 6.292, 7.433], [4.12, 0.955, 7.479]], "O": [[2.721, 5.479, 1.229], [0.735, 5.291, 7.319], [10.25, 8.786, 3.134], [8.984, 5.142, 8.301], [9.871, 7.17, 0.469], [4.163, 9.833, 2.32], [9.107, 2.268, 9.638], [5.769, 10.565, 0.296], [4.527, 2.553, 1.409], [6.304, 5.579, 9.322], [5.289, 8.293, 8.212], [6.476, 9.808, 3.191], [8.457, 1.962, 1.885], [8.079, 9.412, 1.409], [5.156, 5.234, 0.999], [2.0, 3.119, 1.898], [3.53, 6.295, 5.784], [7.998, 4.91, 0.728], [5.805, 1.331, 7.286], [3.733, 10.372, 8.457], [1.949, 9.651, 4.414], [4.924, 3.291, 5.367], [5.705, 7.392, 2.508], [7.666, 9.168, 6.309], [7.507, 3.317, 7.297], [2.284, 1.483, 7.549], [3.18, 0.355, 0.322], [2.448, 8.728, 6.871], [1.522, 8.891, 1.456], [9.242, 6.428, 5.729], [0.807, 10.452, 8.213], [4.241, 8.105, 0.546], [4.228, 4.921, 3.316], [5.545, 5.125, 7.047], [2.958, 7.388, 3.245], [7.194, 6.915, 7.312], [8.249, 7.913, 4.041], [10.596, 2.831, 7.184], [10.256, 3.918, 0.649], [3.972, 1.827, 9.275], [8.431, 1.468, 5.873], [2.26, 9.147, 9.915], [0.935, 7.154, 4.891], [1.014, 1.65, 10.321], [1.141, 6.753, 9.799], [10.267, 9.403, 10.322], [2.922, 4.075, 7.49], [3.521, 6.7, 8.613], [7.008, 7.581, 0.283], [1.889, 4.092, 9.942], [10.607, 10.034, 5.885], [4.485, 8.815, 4.922], [8.119, 9.066, 9.17], [3.651, 0.245, 5.871], [7.535, 3.209, 4.324], [10.02, 5.753, 2.824], [6.637, 2.485, 10.593], [8.838, 0.019, 4.076], [1.964, 3.689, 4.811], [10.177, 7.946, 7.854], [1.24, 1.428, 5.399], [6.395, 6.225, 4.845], [5.993, 0.897, 4.611], [0.755, 0.609, 2.708], [3.318, 1.235, 3.555], [10.415, 2.759, 3.814], [9.125, 0.236, 7.785]], "Ta": [[8.811, 1.97, 3.796], [4.019, 6.673, 1.864], [2.778, 7.882, 5.069], [4.914, 5.209, 5.123], [1.602, 3.238, 6.552], [10.081, 7.074, 4.092], [4.562, 10.532, 4.116], [1.993, 5.493, 8.772], [8.32, 3.007, 0.359], [4.937, 1.426, 0.03], [6.411, 2.288, 5.797], [1.661, 2.042, 3.509], [1.534, 10.544, 6.33], [6.054, 8.978, 1.512], [2.147, 0.48, 9.428], [9.015, 2.171, 7.754]]}}, "structure_relaxed_by_dft": {"cubic_cell_side_angstrom": 10.767, "positions_angstrom": {"Al": [[7.273, 5.061, 7.853], [5.245, 6.45, 8.105], [8.836, 10.431, 5.922], [9.658, 5.536, 1.112], [8.641, 8.439, 10.743], [1.05, 3.182, 0.362], [6.522, 5.841, 0.201], [6.999, 8.575, 7.87], [0.913, 9.664, 2.921], [8.34, 9.381, 3.127], [9.881, 9.458, 8.536], [0.673, 8.157, 10.707], [3.698, 4.064, 1.735], [7.536, 7.292, 5.557], [3.452, 8.591, 8.447], [3.083, 9.449, 0.83], [9.944, 6.256, 7.396], [4.115, 0.984, 7.476]], "O": [[2.687, 5.481, 1.179], [0.736, 5.243, 7.275], [10.21, 8.741, 3.136], [8.954, 5.145, 8.313], [9.842, 7.138, 0.476], [4.149, 9.787, 2.312], [9.099, 2.185, 9.631], [5.786, 10.546, 0.294], [4.537, 2.556, 1.4], [6.261, 5.534, 9.281], [5.266, 8.273, 8.175], [6.455, 9.759, 3.182], [8.354, 1.951, 1.891], [8.062, 9.363, 1.401], [5.11, 5.213, 0.986], [2.012, 3.121, 1.873], [3.51, 6.278, 5.798], [7.966, 4.899, 0.741], [5.812, 1.316, 7.29], [3.722, 10.347, 8.44], [1.965, 9.628, 4.399], [4.845, 3.232, 5.312], [5.671, 7.349, 2.494], [7.633, 9.114, 6.261], [7.494, 3.304, 7.283], [2.26, 1.471, 7.539], [3.194, 0.367, 0.318], [2.441, 8.711, 6.861], [1.52, 8.854, 1.456], [9.169, 6.356, 5.714], [0.788, 10.41, 8.178], [4.231, 8.094, 0.516], [4.173, 4.92, 3.29], [5.532, 5.051, 7.005], [2.9, 7.35, 3.243], [7.123, 6.874, 7.281], [8.21, 7.855, 4.014], [10.555, 2.791, 7.181], [10.216, 3.897, 0.637], [3.96, 1.867, 9.222], [8.388, 1.462, 5.857], [2.245, 9.115, 9.876], [0.905, 7.149, 4.954], [0.989, 1.621, 10.315], [1.136, 6.718, 9.744], [10.232, 9.363, 10.276], [2.94, 4.062, 7.43], [3.522, 6.677, 8.575], [6.985, 7.544, 0.271], [1.9, 4.04, 9.887], [10.579, 10.033, 5.827], [4.479, 8.771, 4.915], [8.098, 8.999, 9.119], [3.649, 0.26, 5.867], [7.5, 3.25, 4.357], [10.014, 5.69, 2.817], [6.608, 2.534, 10.485], [8.798, 0.025, 4.053], [1.933, 3.729, 4.758], [10.173, 7.914, 7.78], [1.266, 1.461, 5.379], [6.328, 6.197, 4.808], [6.002, 0.899, 4.599], [0.746, 0.616, 2.687], [3.321, 1.238, 3.547], [10.367, 2.755, 3.784], [9.075, 0.192, 7.743]], "Ta": [[8.75, 1.978, 3.797], [3.97, 6.669, 1.851], [2.749, 7.852, 5.066], [4.859, 5.164, 5.1], [1.577, 3.255, 6.506], [10.035, 7.019, 4.083], [4.562, 10.489, 4.107], [2.006, 5.455, 8.732], [8.294, 2.992, 0.359], [4.941, 1.445, 0.009], [6.371, 2.306, 5.793], [1.658, 2.051, 3.49], [1.544, 10.52, 6.323], [6.039, 8.939, 1.489], [2.129, 0.481, 9.402], [8.972, 2.126, 7.75]]}}, "run_times": ["melt and quench on the learned potential PET-MAD-S 1.6 (with VASP's single points, to correct its pressure), 6 runs (100 to 101 atoms): 5,071 to 5,783 s each on 4 vCPUs (AMD EPYC).", "r²SCAN+rVV10 relaxation in VASP, 6 runs (100 to 101 atoms): 364 to 893 s each on 16 vCPUs (AMD EPYC, Intel Xeon).", "r²SCAN response to a field in VASP, 4 runs (100 to 101 atoms): 1,147 to 2,173 s each on 16 vCPUs (AMD EPYC, Intel Xeon).", "r²SCAN+rVV10 force constants in VASP, 4 runs (100 to 101 atoms): 741 to 836 s each on 16 vCPUs (AMD EPYC, Intel Xeon).", "r²SCAN+rVV10 elastic constants in VASP, 6 runs (100 to 101 atoms): 642 to 1,228 s each on 16 vCPUs (AMD EPYC, Intel Xeon).", "HSE06 levels in VASP, 4 runs (100 to 101 atoms): 156 to 222 s each on 16 vCPUs (AMD EPYC, Intel Xeon).", "r²SCAN optical spectrum in VASP, 4 runs (100 to 101 atoms): 575 to 915 s each on 16 vCPUs (AMD EPYC)."]}